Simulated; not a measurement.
{"formula": "Mg3ZnO4", "space_group": "Pm-3m", "property": "large polarons", "method": {"name": "r²SCAN, by Fröhlich's model and Feynman's solution of it, from the band masses, the Born charges and the vibrations at Γ", "program": "dft", "known_error": "In our tests on six simple semiconductors and halides, the electrons' coupling lay within 20% of the value that follows from measurements in five (listed by Devreese, arXiv:cond-mat/0004497) and was half of it in CuCl (whose measured phonon we took from memory), and holes, edges of d or f bands and compounds of Pb, Bi or Po weren't tested."}, "notes": ["Masses are in electron masses, at the polar phonons' energy from each band edge, and α is the Fröhlich coupling. The model leaves out short-range forces, which can trap a carrier whatever its α.", "The remaining notes are on the crystal's structure and ground state.", "The gap in r²SCAN is typically 20 to 30% too narrow, by our tests."], "values": {"electron_frohlich_coupling": 1.51, "electron_polaron_binding_meV": 125, "electron_polaron_mass_m_e": 0.41, "hole_frohlich_coupling": 3.33, "hole_polaron_binding_meV": 282, "hole_polaron_mass_m_e": null, "mean_longitudinal_polar_phonon_meV": 81}, "structure": {"cell": {"a": 4.223}, "sites": [["Mg", "3c", 0, 0.5, 0.5], ["Zn", "1a", 0, 0, 0], ["O", "1b", 0.5, 0.5, 0.5], ["O", "3d", 0.5, 0, 0]], "relaxed_in": "r²SCAN", "starting_structure": "a calculated one from the Materials Project"}, "ground_state": {"method": "r²SCAN", "program": "dft", "energy_above_hull_meV_per_atom": 22, "magnetic_order": "none"}, "notes_on_the_results": {"notes": ["ε∞ is 3.43 and ε₀ is 12.3, and 1/ε∞ − 1/ε₀, as a mean over directions, is 0.210. The longitudinal polar modes that screen most lie at about 84 meV.", "Electrons, at Γ: the conductivity mass is 0.31, and α uses ⟨√m⟩² = 0.31. Summed over the polar modes, α is 1.51, and with a mean phonon of 81 meV the length √(ħ/2mω) is 12.4 Å. The polaron is bound by 125 meV, and its mass is 0.41.", "Holes, at M: the conductivity mass is 0.95, and α uses ⟨√m⟩² = 1.5. Summed over the polar modes, α is 3.33, and with a mean phonon of 81 meV the length √(ħ/2mω) is 5.6 Å. The polaron is bound by 282 meV, and its mass is 3.4. With the band's anisotropy, the coupling adds to the polaron's mass, to first order, as α = 4.88 would in a round band. By direction and band, the masses run from about 0.64 to 530 or more, so one mass stands for them only roughly. So heavy a carrier, with so short a length, may really be a small polaron, which this model doesn't describe. Many carriers would lie further from the edge than the band was followed, so the conductivity mass and the polaron's mass are rough. The band is no ellipsoid, and by a rough estimate its warping could change the polaron's mass by over a fifth. So the polaron's mass counts as no value. At 0.74 Å⁻¹ from this edge the band is still within 0.01 eV of it, so these carriers' values are rough.", "Each band within 0.12 eV of an edge is calculated out to 0.4 Å⁻¹ from it, and interpolated smoothly between the calculated directions. The conductivity mass is from the carriers' mean squared speed in those bands, by Boltzmann's weights. Their kT is set to two fifths of the phonons' energy, so that a parabolic band's current would be carried at that energy.", "For the coupling and the range of masses, a band is taken as a parabola in each direction, which understates α and the polaron's mass where it flattens further out. Where it doesn't reach the phonons' energy, the parabola is fitted where it comes nearest to that, and is rough. In the coupling, a split-off band counts by its Boltzmann factor at 300 K, or is left out if it's over 0.04 eV away and flat in some direction. A polaron's mass is the conductivity mass times the factor that Feynman's whole solution gives for the ellipsoid that best fits its band."]}, "run_times": {"this_property": ["r²SCAN DFPT Γ-point phonons, permittivity and Born charges with their ground state (8 atoms, 128 k-points, further k-points of its own for the field's response): 25 s on 4 vCPUs (Intel Xeon 6975P-C).", "r²SCAN single point with band energies, 3 runs (8 atoms, 128 k-points): from 6 s (bands at 49 k-points) to 19 s (bands at 169 k-points) on 4 vCPUs, summing to 31 s.", "Together these used 3.7 vCPU-minutes."]}}